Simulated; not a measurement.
{"formula": "Ba3Au4Sn2", "space_group": "C2/m", "property": "Mössbauer parameters", "of": {"nucleus": "119Sn"}, "method": {"name": "r²SCAN", "program": "dft", "known_error": "In our tests its isomer shifts missed 27 measured ones by 0.12 mm/s on average, and its splittings were typically a quarter off, and too large for tin(II)."}, "notes": ["The parameters are for atoms at rest. Velocities are for the γ ray of 23.87 keV. The splitting has the sign of eQVzz, for the excited level's tabulated quadrupole moment Q of −132 mb (Stone, IAEA, INDC(NDS)-0833, 2021).", "The hyperfine field rests on the calculated magnetic order, leaves out its orbital and dipolar parts, and isn't given as a value. At Sb in Pd₂MnSb it was 15% too large (Phys. Rev. C 13, OSTI 7362589).", "The isomer shift is against CaSnO₃ or SnO₂, from the density at the nucleus by a straight line that is fitted to the measured shifts of 27 sites. How well it ranks similar crystals hasn't been tested.", "Spin–orbit coupling is left out, which can move the gradients at and beside Au and Sn. In our tests it moved some heavy elements' by next to nothing, and Bi's in Bi₂Se₃ by over half.", "The gradients are those of the magnetic state, whose order, uneven filling of the orbitals or slight distortion can give a site a gradient or an asymmetry that the structure's symmetry forbids."], "caution": "The crystal's structure or ground state is in some doubt; see the notes after the results.", "values": {"sites": {"Sn": {"isomer_shift_mm_per_s": 1.99, "quadrupole_splitting_mm_per_s": 1.01, "Vzz_1e21_V_per_m2": -11.8, "asymmetry": 0.45, "Vzz_axis": "at 89° to its shortest bond (to Au)", "contact_hyperfine_field_T": null}}}, "structure": {"cell": {"a": 12.547, "b": 4.769, "c": 9.484, "beta": 101.62}, "sites": [["Ba", "2a", 0, 0, 0], ["Ba", "4i", 0.3323, 0, 0.3265], ["Au", "4i", 0.0545, 0, 0.3878], ["Au", "4i", 0.28, 0, 0.9399], ["Sn", "4i", 0.3914, 0, 0.7165]], "relaxed_in": "r²SCAN", "starting_structure": "a calculated one from the Alexandria database"}, "ground_state": {"method": "r²SCAN", "program": "dft", "energy_above_hull_meV_per_atom": 59, "magnetic_order": "ferromagnetic", "kind_of_order_is_decided_in_this_method": false}, "notes_on_the_results": {"notes": ["At Sn the calculation gives a contact hyperfine field of +0.1 T, counted as positive along the crystal's net spin moment.", "By Löwdin's projections, Sn's valence shell holds 1.47 s and 3.10 p electrons, of which the p orbital along the axis of Vzz holds 1.16 electrons, and the two across it 0.97 each on average. These counts move charge from anions to cations, so they compare only between sites with like neighbours, and to about 0.03 electron. In our tests an imbalance of under 0.2 electron followed the gradient poorly. In a few test crystals an s electron was worth about +3.6 mm/s of shift, and a p electron −0.4.", "The remaining notes are on the crystal's structure and ground state.", "DFT often gives a metal weak moments that the real one lacks, so this one's may not be real."]}, "run_times": {"this_property": ["r²SCAN single point with electric field gradients, 2 runs (9 atoms, spin-polarised): 1.9 min (750 k-points) and 3.8 min (1,600 k-points) on 16 vCPUs (AMD EPYC).", "r²SCAN single point (9 atoms, 384 k-points, spin-polarised): 83 s on 16 vCPUs (AMD EPYC).", "Together these used 1.9 vCPU-hours."]}}